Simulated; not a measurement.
{"formula": "RaAgAmS3", "space_group": "C2/m", "property": "magnetic ground state among collinear orders", "method": {"name": "r²SCAN+rVV10", "program": "dft", "known_error": "On compounds of Ce, Yb and the actinides in our tests, it told rightly whether a magnet has a net moment or is an antiferromagnet in 29 of 41, and gave moments to 30 of 43 that have no magnetic order."}, "notes": ["The moments are spins alone, and a site's is that within a sphere whose radius is about 0.4 of its atom's shortest bond.", "A label such as S2 counts that element's sites, in the structure's order.", "The values with spin–orbit coupling rest on a further run, with no atom moved and the spins started along c. All the others leave it out.", "The polarisation is averaged over about 0.1 eV.", "Nearly all the compounds of Am and Ra from which the hull is built are copies of like elements' compounds, so a missing competing phase is likelier than usual.", "A partly filled 5f shell has several states in r²SCAN, and a calculation can end in one that is up to 0.1 eV per atom above the lowest, with another gap and another ranking of the magnetic orders. In our tests against measurement, r²SCAN bound trivalent americium too weakly, by about 0.8 eV for each Am atom, and tetravalent by 0.4. So it can make americium divalent where it really isn't.", "The moments on americium are the spins alone, without the orbital moment. In trivalent americium, the usual kind, the orbital moment cancels the spin, so americium may really have no moment.", "r²SCAN+rVV10 can give a metal moments that are too large, or that the real one lacks, and can choose the wrong order."], "caution": "Some of these results are doubtful; see the notes after them.", "values": {"magnetic_order": "ferromagnetic", "kind_of_order_is_decided_in_this_method": false, "net_moment_μB_per_formula_unit": 6.0, "magnetisation_T": 0.45, "site_moments_μB": {"Am": 5.9, "S2": -0.1, "S3": -0.12, "S4": -0.08}, "spin_polarisation_at_fermi_level_percent": 100, "whole_band_gap_of_the_insulating_spin_eV": 1.71, "with_spin_orbit": {"sizes_of_spin_moments_μB": {"Am": 5.68}, "net_spin_moment_μB_per_formula_unit": 5.85}, "without_it_on_the_same_k_points": {"sizes_of_spin_moments_μB": {"Am": 5.9}, "net_spin_moment_μB_per_formula_unit": 6.0}, "list_of_orders": [{"order": "parallel spins", "energy_meV_per_magnetic_atom": 0}, {"order": "spins opposed in none of the Am–Am pairs at 4.22 Å, none at 5.58 Å and all at 7.50 Å", "energy_meV_per_magnetic_atom": 1.2}, {"order": "spins opposed in none of the Am–Am pairs at 4.22 Å, half at 5.58 Å and all at 7.50 Å", "energy_meV_per_magnetic_atom": 13.6}, {"order": "spins opposed in none of the Am–Am pairs at 4.22 Å, all at 5.58 Å and none at 7.50 Å", "energy_meV_per_magnetic_atom": 24}]}, "structure": {"cell": {"a": 17.689, "b": 4.182, "c": 8.638, "beta": 103.74}, "sites": [["Ag", "4i", 0.0149, 0, 0.7043], ["Ra", "4i", 0.3638, 0, 0.9324], ["Am", "4i", 0.3376, 0, 0.4216], ["S", "2a", 0, 0, 0], ["S", "2d", 0, 0.5, 0.5], ["S", "4i", 0.1748, 0, 0.3693], ["S", "4i", 0.1723, 0, 0.7982]], "relaxed_in": "r²SCAN+rVV10", "starting_structure": "a guess, made by putting other elements into another crystal's structure, with its cell estimated from like compounds, by learned potentials and a fit to DFT's volumes"}, "ground_state": {"method": "r²SCAN+rVV10", "program": "dft", "energy_above_hull_meV_per_atom": 46}, "notes_on_the_results": {"notes": ["By their coarse meshes of k-points, the list's energies can be several meV off.", "The crystal lies 46 meV per atom above another structure of this formula, one built by analogy with a form of BaNdAgS₃, in space group Cmcm.", "The magnetic order is undecided, since the lowest states are too close to rank with confidence. One of them has opposed spins and no net moment, and the values are for another. The pairs that S bridges at over 140° are Am–S–Am at 5.58 Å (180°).", "This is the lowest state found from 11 collinear starts. The list's distances and energies, per Am, are from rougher runs with fewer k-points, on the structure relaxed from parallel spins. With the full k-points, and relaxed only where that promised a gain, the best other state lies 1.5 meV per Am higher. The list leaves out further states, from +25 up.", "It is a half-metal, with its gap in the minority spin. r²SCAN puts the filled 5f levels of americium too high and the empty ones too low, which can close a gap, and then makes its magnetic order and spin polarisation unreliable."]}}